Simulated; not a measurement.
{"formula": "LaFe2Co2B", "space_group": "Cmm2", "property": "plasma frequency and Fermi velocity", "method": {"name": "r²SCAN", "program": "The DFT code and BoltzTraP2 26.3.1", "known_error": "In our tests on 28 metals, its plasma frequencies missed the measured ones by 13% in the median and were mostly too high, most of all in the magnets Fe and FeSn, at 1.7 and 2.6 times the measured."}, "notes": ["BoltzTraP2 interpolated the bands from 843 irreducible k-points. The sums over the Fermi surface are at 300 K, without spin–orbit coupling. The plasma frequency is Drude's, unscreened. All electrons are taken to have one mean free path λ, which isn't calculated. Correlations that make electrons heavier are left out.", "These are the figures of the magnetic order that is given, and can change much with that order.", "The remaining notes are on the crystal's structure and ground state.", "r²SCAN puts the magnetic metals Cr, Fe and Co too low in energy beside many of their compounds, so one that has been made can seem unstable, most of all where that element is among its competing phases.", "r²SCAN can give a metal moments that are too large, or that the real one lacks, and can choose the wrong order."], "structure": {"cell": {"a": 5.292, "b": 8.953, "c": 6.903}, "sites": [["La", "2a", 0, 0, 0], ["La", "2a", 0, 0, 0.4867], ["Fe", "4c", 0.25, 0.25, 0.7097], ["Fe", "4e", 0, 0.3356, 1.0073], ["Co", "2b", 0, 0.5, 0.2861], ["Co", "2b", 0, 0.5, 0.7097], ["Co", "4c", 0.25, 0.25, 0.2898], ["B", "4e", 0, 0.3342, 0.4942]], "relaxed_in": "r²SCAN", "starting_structure": "a guess, made by putting other elements into another crystal's structure, and relaxing or resizing it with learned potentials"}, "values": {"plasma_frequency_eV": 1.48, "rms_fermi_velocity_1e5_m_per_s": 1.49, "resistivity_times_mean_free_path_1e-16_ohm_m2": 40.9, "lowest_plasma_frequency_eV": 1.03, "highest_plasma_frequency_eV": 1.75, "resistivity_times_mean_free_path_along_best_axis_1e-16_ohm_m2": 31.9, "resistivity_times_mean_free_path_along_worst_axis_1e-16_ohm_m2": 77.7}, "ground_state": {"method": "r²SCAN", "program": "dft", "energy_above_hull_meV_per_atom": 175, "magnetic_order": "antiferromagnetic"}, "notes_on_the_results": {"notes": ["The plasma frequency is 1.75 eV along b, 1.57 along a and 1.03 along c, with a root mean square of 1.48. On their own k-mesh, these sums have 0.52 states per eV and atom at the Fermi level.", "The resistivity times λ is 31.9 × 10⁻¹⁶ Ω m² along b, 34.3 along a and 77.7 along c, with a harmonic mean of 40.9."]}, "run_times": {"this_property": ["r²SCAN single point with band energies, 14 runs (24 atoms, 300 k-points, spin-polarised): from 1.9 min to 6.1 min (both of those: bands at 160 k-points) on 16 vCPUs, summing to 48 min.", "BoltzTraP2, band interpolation and Boltzmann transport, 4 runs (24 atoms, 26 bands): from 5 s (54 irreducible k-points) to 11 s (843 irreducible k-points) on 4 vCPUs (AMD EPYC), summing to 27 s.", "Together these used 13 vCPU-hours."]}}